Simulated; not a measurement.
{"formula": "ZrIr3Si2", "space_group": "C2/m", "property": "optical response and colour of a metal", "method": {"name": "r²SCAN", "program": "dft", "known_error": "In our tests on 21 metals, its reflectance near 633 nm missed the measured one by 4 percentage points in the median, but by 19 to 28 in copper, TiN and AuAl₂, and in an earlier test by 38 in VN."}, "notes": ["The spectrum is that of independent particles, without local fields or spin–orbit coupling. The free electrons' damping isn't calculated, but taken as 0.1 eV. The transitions between bands are smeared by 0.1 eV, and their lifetimes, which would smooth peaks and dips, are left out.", "A reflectance is a flat surface's at normal incidence, and the colour is that of its mirror reflection in daylight. They and ε are means over polarisations. The film is free-standing and has that mean ε, and the sunlight is AM1.5G. The sphere is far smaller than the wavelength, and a value for a range is a mean over photon energy.", "The lowest plasmon is taken as the first energy at which ε₁ rises through zero with an ε₂ under 2, or under 5 if that zero is sharp. The strongest peak of energy loss can lie far higher. Over 8 eV ε₁ often grazes zero, so the plasmon can be many eV wide, and another zero could have counted. Its energy hasn't been tested against measurement."], "structure": {"cell": {"a": 15.7, "b": 3.883, "c": 9.596, "beta": 108.63}, "sites": [["Zr", "2a", 0, 0, 0], ["Zr", "4i", 0.1555, 0, 0.6853], ["Ir", "2d", 0, 0.5, 0.5], ["Ir", "4i", 0.0376, 0, 0.3217], ["Ir", "4i", 0.2208, 0, 0.3889], ["Ir", "4i", 0.3222, 0, 0.044], ["Ir", "4i", 0.3811, 0, 0.8059], ["Si", "4i", 0.1973, 0, 0.1295], ["Si", "4i", 0.3634, 0, 0.5514], ["Si", "4i", 0.4592, 0, 0.2209]], "relaxed_in": "r²SCAN", "starting_structure": "a calculated one from the Alexandria database"}, "values": {"unscreened_plasma_energy_of_free_electrons_eV": 2.41, "least_unscreened_plasma_energy_over_polarisations_eV": 1.69, "polarisation_of_plasmon_and_onset": "in the direction in which the crystal conducts best", "lowest_plasmon_eV": 22.13, "interband_onset_eV": null, "reflectance_percent": {"450 nm": 48, "550 nm": 49, "633 nm": 48, "650 nm": 49}, "permittivity_at_633_nm": {"ε1": 8.9, "ε2": 19}, "interband_ε2": {"0.5 eV": 44, "0.75 eV": 31, "1 eV": 23, "1.25 eV": 23, "1.5 eV": 22, "2 eV": 19, "3 eV": 16, "5 eV": 10}, "colour_CIELAB": {"L*": 75, "a*": -1, "b*": 1, "C*": 1}, "sunlight_absorbed_by_an_opaque_piece_percent": 49, "daylight_through_a_10_nm_film_percent": 22, "width_of_hyperbolic_range_eV": 0.0, "absorption_of_a_small_sphere_in_water_um2_per_um3": {"400 to 700 nm": 11, "700 to 1350 nm": 4.6}, "mean_interband_ε2_from_800_to_2500_nm": 27}, "ground_state": {"method": "r²SCAN", "program": "dft", "energy_above_hull_meV_per_atom": 70, "magnetic_order": "none"}, "notes_on_the_results": {"notes": ["The free electrons' plasma energy is 2.41 eV (2.8 along b, 2.6 nearly perpendicular to the bc plane and 1.7 at 5° from c). The plasmon is given for light polarised in the direction in which the crystal conducts best. That polarisation's ε₁ first rises through zero at 0.56 eV, but with an ε₂ of 45 that is too damped to count as a plasmon. The lowest zero that is sharp, or has little loss, is the plasmon at 22.13 eV.", "For light polarised in the direction in which the crystal conducts best, the ε₂ of the transitions between bands is already over 1 at 0.3 eV, the lowest energy that is looked at, so no onset is given. A clear window, in which it stays under 1 just above the plasmon, is looked for only where the plasmon lies under 5 eV.", "At 633 nm, depending on the polarisation, the reflectance runs from 45 to 51%, a contrast of 6 points.", "The absorption of a small sphere of it in water has no strong, clear peak between 0.5 and 5 eV, but rises to 45 μm² per μm³ by 5 eV. The sphere's plasmon needs ε₁ near −3.5 and a small ε₂.", "From 6.23 eV to 7.01 eV, ε₁ is negative for one polarisation and positive for another, and that is the widest of several such stretches. But to count as hyperbolic it has to be larger in size than ε₂ in both, and no such range is 0.05 eV wide. Within that stretch it comes nearest at 6.68 eV, where ε is −0.67 + 8.4i at 40° from c and 0.72 + 9.1i at 22° from a."]}, "run_times": {"this_property": ["r²SCAN single point with independent-particle optics (18 atoms, 225 k-points, 252 bands, k·p interpolation between the k-points): 94 s on 16 vCPUs (AMD EPYC)."]}}